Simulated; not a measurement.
{"formula": "Ti6Nb2Bi", "space_group": "P2_1/m", "property": "relaxed structure and formation energy", "method": {"name": "r²SCAN", "program": "our DFT code", "known_error": "On alloys and other crystals with few anions or none in our tests, it missed measured formation enthalpies by 0.05 eV per atom and volumes by 1.5% on average. Its competing phases and elements may have used any of our builds. Put on one zero, their energies agreed within 0.13 meV per atom in nine of ten, but about one magnetic run in fifty ended in another state."}, "notes": ["The values with spin–orbit coupling rest on a further run, with no atom moved and the spins started along c. All the others leave it out. In our tests on six compounds, our DFT code and VASP differed by 0.01 eV per atom on average in the coupling's effect on the formation energy.", "The hull is built from a list of measured and predicted phases of these elements, in the same method. Most of those were relaxed by a learned potential and then loosely by DFT, which in a few left the potential's cell as it was.", "In our tests the cohesive energies of 22 transition metals missed by 0.4 eV per atom on average, and a compound carries its elements' errors in proportion.", "Without spin–orbit coupling, which lowers free atoms of Tl, Pb, Bi and Po, the cohesive energy is too high.", "The states at the Fermi level are averaged over about 0.1 eV.", "A label such as Ti1 counts that element's sites, in the structure's order.", "The formation energy is relative to ω-Ti (lower in r²SCAN than its usual form), bcc Nb and rhombohedral Bi.", "Our list of phases has no other structure of this formula, so none was compared.", "r²SCAN can give a metal moments that are too large, or that the real one lacks, and can choose the wrong order."], "values": {"formation_energy_eV_per_atom": -0.041, "energy_above_hull_meV_per_atom": 43, "cohesive_energy_eV_per_atom": 4.85, "band_gap_eV": 0.0, "states_at_fermi_level_per_eV_per_atom": 0.88, "unenhanced_sommerfeld_coefficient_mJ_per_K2_per_mol_of_atoms": 2.08, "density_g_per_cm3": 6.87, "volume_Å3_per_atom": 18.33, "magnetic_order": "antiferromagnetic", "kind_of_order_is_decided_in_this_method": true, "net_moment_μB_per_formula_unit": 0.0, "formation_energy_with_spin_orbit_eV_per_atom": -0.025, "band_gap_with_spin_orbit_eV": 0.0, "states_at_fermi_level_with_spin_orbit_per_eV_per_atom": 0.89, "dimensions_of_bonding": 3, "is_polar": false, "nearest_neighbours_Å": {"Ti–Ti": 2.72, "Ti–Nb": 2.75, "Ti–Bi": 2.91}, "neighbours": {"Ti1": "8 Ti at 2.72 to 3.30 Å, 4 Nb (1 at 2.88, 1 at 2.90 and 2 at 3.31 Å) and 1 Bi at 2.91 Å", "Ti2": "1 Nb at 2.76 Å, 11 Ti at 2.77 to 3.43 Å and 1 Bi at 2.98 Å", "Ti3": "6 Ti at 2.72 to 3.35 Å, 4 Nb (2 at 2.82, 1 at 2.96 and 1 at 3.24 Å) and 3 Bi (2 at 2.93 and 1 at 2.94 Å)", "Ti4": "7 Ti (4 at 2.74 to 2.80 and 3 at 3.15 to 3.43 Å), 4 Nb (1 at 2.92, 1 at 3.21 and 2 at 3.33 Å) and 2 Bi at 2.95 Å", "Ti5": "9 Ti at 2.74 to 3.41 Å, 4 Nb (2 at 2.83, 1 at 3.11 and 1 at 3.27 Å) and 1 Bi at 3.40 Å", "Ti6": "3 Nb (1 at 2.75 and 2 at 3.17 Å), 9 Ti at 2.81 to 3.37 Å and 2 Bi at 3.33 Å", "Nb1": "11 Ti at 2.76 to 3.33 Å, 2 Nb at 2.84 Å and 1 Bi at 2.99 Å", "Nb2": "9 Ti at 2.75 to 3.31 Å, 2 Nb at 2.84 Å and 3 Bi (2 at 3.33 and 1 at 3.40 Å)", "Bi": "10 Ti at 2.91 to 3.40 Å and 4 Nb (1 at 2.99, 2 at 3.33 and 1 at 3.40 Å)"}, "lowest_mixture_of_other_formulas": [{"formula": "Ti3Bi", "space_group": "C2/m", "share_of_atoms": 0.444, "formation_energy_eV_per_atom": -0.189, "structure_is_from": "our own calculations"}, {"formula": "Ti", "share_of_atoms": 0.333}, {"formula": "Nb", "share_of_atoms": 0.222}], "energy_above_that_mixture_meV_per_atom": 43}, "structure": {"cell": {"a": 7.249, "b": 4.629, "c": 10.066, "beta": 102.39}, "sites": [["Ti", "2e", 0.002, 0.25, 0.0725], ["Ti", "2e", 0.0133, 0.25, 0.4262], ["Ti", "2e", 0.3295, 0.25, 0.9818], ["Ti", "2e", 0.3447, 0.25, 0.6243], ["Ti", "2e", 0.6765, 0.25, 0.5349], ["Ti", "2e", 0.9877, 0.25, 0.7563], ["Nb", "2e", 0.3177, 0.25, 0.3019], ["Nb", "2e", 0.664, 0.25, 0.8578], ["Bi", "2e", 0.6746, 0.25, 0.1973]], "relaxed_in": "r²SCAN", "before_relaxation": {"source": "a calculated one from the Alexandria database", "space_group": "P2_1/m", "cell": {"a": 7.215, "b": 4.653, "c": 10.01, "beta": 102.79}, "sites": [["Ti", "2e", 0.001, 0.25, 0.0649], ["Ti", "2e", 0.018, 0.25, 0.4282], ["Ti", "2e", 0.3336, 0.25, 0.9791], ["Ti", "2e", 0.3486, 0.25, 0.6178], ["Ti", "2e", 0.6945, 0.25, 0.5425], ["Ti", "2e", 0.9902, 0.25, 0.7601], ["Nb", "2e", 0.3199, 0.25, 0.3023], ["Nb", "2e", 0.6638, 0.25, 0.8558], ["Bi", "2e", 0.6794, 0.25, 0.2007]]}}, "notes_on_the_results": {"notes": ["DFT reaches this structure both by itself and after a learned potential has taken the relaxation's first steps. No distortion of lower symmetry was looked for, except any that an order of spins or orbitals brings, so the crystal may be unstable against one."]}, "run_times": {"relaxation_and_ground_state": ["The learned potential PET-MAD, first guess at the structure, which DFT may not use (18 atoms): 17 s on 4 vCPUs (AMD EPYC).", "Our DFT code, r²SCAN single point, 2 runs (18 atoms, spin-polarised): 4.5 min (32 k-points) and 5.0 min (140 k-points, light settings) on 16 vCPUs (Intel Xeon).", "Our DFT code, r²SCAN single point (18 atoms, 36 k-points, spin-polarised): 2.1 min on 4 vCPUs (Intel Xeon).", "Our DFT code, r²SCAN relaxation, 4 runs (spin-polarised): from 49 s (18 atoms, 48 k-points, 6 steps) to 4.7 min (36 atoms, 60 k-points, 6 steps) on 16 vCPUs (Intel Xeon), summing to 11 min.", "Our DFT code, r²SCAN single point, 56 runs: from 14 s (18 atoms, 140 k-points, spin-polarised, light settings) to 11 min (36 atoms, 75 k-points, spin-polarised, light settings) on 16 vCPUs, summing to 96 min.", "Our DFT code, r²SCAN single point with band energies (36 atoms, 140 k-points, bands at 136 k-points, spin-polarised): 6.5 min on 16 vCPUs (Intel Xeon).", "Our DFT code, r²SCAN single point with density of states (36 atoms, 32 k-points, 256-point k-mesh for the density of states, spin-polarised): 1.8 min on 16 vCPUs (Intel Xeon).", "Our DFT code, r²SCAN+SOC single point with density of states (36 atoms, 32 k-points, 256-point k-mesh for the density of states): 9.8 min on 16 vCPUs (Intel Xeon).", "Together these used 36 vCPU-hours."]}}